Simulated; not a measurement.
{"step": "Ti(N(CH3)2)4* + H* → Ti(N(CH3)2)3* + HN(CH3)2*", "face": "C54-TiSi₂(111)", "about": "Part of a network of reactions for the thermal atomic layer deposition of TiSi2 on itself. The slab was cut from the crystal at rev-vdW-DF2's lattice (a = 4.805, b = 8.267, c = 8.541 Å), and is 6.9 Å thick, with its lowest 42% of atoms held and Si outermost. In rev-vdW-DF2 it had the lowest surface energy of 26 endings of 9 low-index faces that aren't polar, each in its smallest cell, at chemical potentials midway between those of the film's equilibria with its two neighbouring solids. In rev-vdW-DF2's tests of this slab with Cl, CO and an adatom, a finer k-mesh than the energies' moved an energy of adsorption by up to 0.01 eV (1.1%), a wider cell (where the site was the same) by 0.006 eV (0.5%), and more held layers by 0.04 eV (3.5%), where the percentages are of those energies' mean size. The film is taken to be this form of the crystal, though it may grow in another, or be amorphous.", "method": "Plane-wave PAW DFT in our DFT code. rev-vdW-DF2 made the structures and vibrations, from starts that learned potentials proposed, and r²SCAN+rVV10, optB88-vdW and RPBE are single points on those structures. optB88-vdW is close kin to rev-vdW-DF2, so their agreement shows little, and RPBE has no dispersion, so it binds large fragments too weakly. A star marks what is adsorbed. Each fragment is alone in its cell on a clean face, where a film that grows is crowded and rough. Energies are electronic, with no zero-point energy unless they say so. The slab is Ti32Si64, with its lowest 40 atoms held, in a cell of 1.82 nm² by 27.5 Å, with a dipole correction. Its k-mesh is 2×2 shifted for structures and 2×2 shifted for energies, which are extrapolated from a Gaussian smearing of 0.2 eV. Each energy had a search for lower electronic states. rev-vdW-DF2's also tested for a magnet, and the other methods have spin only where it found one. Wavenumbers are with the slab held still, so by the reduced mass the stretch of a bond to one of its atoms is too low, by up to about half where that atom is much the lighter. Reactants and products are each at their lowest found, and apart, from runs that aren't among those timed here. For a metal complex that any cycle doses, a whole silane, H2, O2, O3 and N2O, that is only among the forms in which it lands from the gas. Atoms count as bonded within 1.22 times the sum of their covalent radii plus 0.1 Å, and hollows of different stacking aren't told apart.", "search": "The learned potential PET-MAD began 36 scans and 80 guesses with the bonds half made, and refined the lowest. Another learned potential climbed from 32 copies of the lowest tops. A second search began from a low pose of Ti(N(CH3)2)4* that DFT had relaxed. DFT tried 3 of the lowest paths, and a lower one may exist. Moves between sites and conformers are taken to be faster than the step. One calculator jumped between all these structures, which is the likely cause of any warning on its trajectory's energy.", "known_errors": ["Against 15 barriers of small molecules on Ru, Rh, Ir and NiAl, derived from measurements (three are those of functionals that match molecular beams, one of them RPBE), the mean absolute error was 0.41 eV (46% of the mean size) in rev-vdW-DF2, 0.50 (55%) in r²SCAN+rVV10, 0.35 (39%) in optB88-vdW and 0.16 (18%) in RPBE. On average rev-vdW-DF2 put the 7 from the gas 0.56 eV (77%) too low, the 5 splittings on the surface 0.29 eV (31%) too low and the 3 recombinations 0.28 eV (22%) too high. In rev-vdW-DF2, 29 differences between them of over 0.2 eV (0.87 on average) were 58% off, and 86% had the right sign. So rev-vdW-DF2 missed our pass mark (0.2 eV and 25%, with differences under 50% off and 85% right in sign). RPBE met it. Trends between faces are barely tested. No measured case had a halogen, a precursor or a large ligand, or was on Mo or a silicide.", "In all 26 whole reactions that were checked against tabulated enthalpies (of metal halides, carbonyls and RuO₄), all four methods put the way from the gaseous precursor to the film too far uphill, by a mean 1.6 to 1.9 eV a molecule (47% to 57% of the mean size). Their spread doesn't show this error, and how it's shared among the steps is unknown.", "A random 162 steps were searched again on PET-MAD alone, about three times as hard and from another seed. In rev-vdW-DF2 its top was over 0.1 eV lower (about 14% of a typical barrier) in 24, and that much higher in 11. Only 10 of the lower ones were converged saddles that lead to the products, and those were at most 0.5 eV lower.", "As a test of the program alone, VASP made r²SCAN+rVV10 single points on the same structures for 1099 steps of smaller fragments without spin. Its barriers differed from our DFT code's by a mean 0.004 eV (0.6% of their mean size), and by at most 0.03."], "outcome": "On the lowest proposed path DFT couldn't converge this step's saddle, so the barrier is only an estimate, which may be too high or too low. The top is no stationary point: DFT relaxed it with its reacting coordinates held where PET-MAD's path was highest, and with springs on any other bond within the adsorbate that was about to part. ", "reaction_energy_eV": {"rev-vdW-DF2": -0.19, "r²SCAN+rVV10": -0.18, "optB88-vdW": -0.08, "RPBE": -0.46, "range": "0.38 eV, 167% of their mean size (0.11 eV without RPBE)", "signs": "agree"}, "in_rev-vdW-DF2": {"apart": {"Ti(N(CH3)2)4*": "Ti to 2 Si and 1 Ti; N to 1 Si (×2)", "H*": "H to 1 Si and 1 Ti", "Ti(N(CH3)2)3*": "Ti to 3 Si and 1 Ti; N to 1 Si (×2)", "HN(CH3)2*": "N to 1 Si"}, "at_the_top": {"bonds_to_the_slab_Å": {"N33–Si(s)": [1.82], "H38–Ti(s)": [1.92]}, "own_bonds_Å": {"Ti1–N6": 1.89, "C2–N6": 1.45, "N6–C7": 1.46, "Ti1–N15": 1.88, "C11–N15": 1.45, "N15–C16": 1.45, "Ti1–N24": 1.94, "C20–N24": 1.45, "N24–C25": 1.45, "C29–N33": 1.47, "N33–C34": 1.47}, "bader_charge_e": -0.65, "bader_charges_e": {"Ti1": 1.91, "C2": 0.33, "N6": -1.12, "C7": 0.33, "C11": 0.32, "N15": -1.11, "C16": 0.34, "C20": 0.34, "N24": -1.1, "C25": 0.34, "C29": 0.29, "N33": -1.38, "C34": 0.3}, "work_function_eV": {"clean": 4.68, "with_it": 3.62}, "d_band_centre_of_the_bonded_atoms_when_clean_eV": 1.13, "largest_move_of_a_slab_atom_Å": 0.29, "wavenumbers_cm-1": "66i 39 48 48 55 66 69 79 94 95 108 126 131 140 158 170 172 183 197 210 228 231 234 239 245 263 266 283 289 308 321 327 335 347 365 451 515 544 563 592 662 898 931 933 949 1022 1033 1035 1036 1042 1051 1059 1061 1091 1100 1102 1112 1116 1131 1134 1145 1205 1225 1232 1236 1243 1373 1375 1381 1385 1392 1398 1400 1403 1411 1413 1416 1418 1421 1426 1427 1429 1432 1434 1437 1441 1444 1448 1454 1459 2822 2850 2856 2862 2864 2867 2872 2874 2877 2881 2885 2903 2904 2918 2952 2953 2959 2990 2998 3003 3004 3011 3022 3050"}}, "notes": ["Ti(N(CH3)2)4* is taken as it lands from the gas, with no full bond from its Ti to the slab. A form with one may be much lower, and may be the one in which it lands on another face.", "Whatever has over nine atoms other than H is in a wider cell than the rest. Each energy is taken against its own cell's clean slab."], "run_times": ["a search for a fragment's poses with the learned potential PET-MAD (133 atoms): 2,240 s on 16 vCPUs (AMD EPYC).", "a search for a step's saddles with the learned potential PET-MAD, 2 runs (134 atoms): 5,260 to 6,833 s each on 16 vCPUs (AMD EPYC).", "rev-vdW-DF2 search for a saddle and its ends in our DFT code, with the learned potential PET-MAD choosing the steps, 2 runs (134 atoms): 7,220 to 10,268 s each on 16 vCPUs (AMD EPYC).", "rev-vdW-DF2 relaxation of a slab in our DFT code (96 atoms): 48 s on 16 vCPUs (AMD EPYC).", "rev-vdW-DF2 single point on a slab in our DFT code, with a search for lower electronic states, 3 runs (96 to 134 atoms): 40 to 386 s each on 16 vCPUs (AMD EPYC).", "r²SCAN+rVV10 single point on a slab in our DFT code, with a search for lower electronic states, 2 runs (96 to 134 atoms): 135 to 202 s each on 16 vCPUs (AMD EPYC).", "optB88-vdW single point on a slab in our DFT code, with a search for lower electronic states, 2 runs (96 to 134 atoms): 49 to 51 s each on 16 vCPUs (AMD EPYC).", "RPBE single point on a slab in our DFT code, with a search for lower electronic states, 2 runs (96 to 134 atoms): 27 to 49 s each on 16 vCPUs (AMD EPYC).", "searches for saddles and their ends with a learned potential, and not DFT (134 atoms): 33 s on one shared H100.", "rev-vdW-DF2 force constants of an adsorbate by finite differences in our DFT code, 7 runs (134 atoms): 850 to 1,288 s each on 16 vCPUs (AMD EPYC)."]}